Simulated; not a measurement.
{"formula": "Sr2As", "space_group": "Fm-3m", "property": "plasma frequency and Fermi velocity", "method": {"name": "r²SCAN+rVV10", "program": "The DFT code and BoltzTraP2 26.3.1", "known_error": "In our tests on 28 metals, its plasma frequencies missed the measured ones by 13% in the median and were mostly too high, most of all in the magnets Fe and FeSn, at 1.7 and 2.6 times the measured."}, "notes": ["BoltzTraP2 interpolated the bands from 290 irreducible k-points. The sums over the Fermi surface are at 300 K, without spin–orbit coupling, averaged over magnetic domains. The plasma frequency is Drude's, unscreened. All electrons are taken to have one mean free path λ, which isn't calculated. Correlations that make electrons heavier are left out.", "These are the figures of the magnetic order that is given, and can change much with that order."], "caution": "Some of these results are doubtful; see the notes after them.", "structure": {"cell": {"a": 7.416}, "sites": [["Sr", "8c", 0.25, 0.25, 0.25], ["As", "4a", 0, 0, 0]], "relaxed_in": "r²SCAN+rVV10", "starting_structure": "a calculated one from the Alexandria database"}, "values": {"plasma_frequency_eV": 1.04, "rms_fermi_velocity_1e5_m_per_s": 2.19, "resistivity_times_mean_free_path_1e-16_ohm_m2": 119}, "ground_state": {"method": "r²SCAN+rVV10", "program": "dft", "energy_above_hull_meV_per_atom": null, "magnetic_order": "antiferromagnetic"}, "notes_on_the_results": {"notes": ["On their own k-mesh, these sums have 0.29 states per eV and atom at the Fermi level.", "In this method it has few carriers, whose number rests on a slight overlap of the bands, so these figures are only rough.", "The remaining notes are on the crystal's structure and ground state.", "The spin density's absolute value adds up to 0.52 μB per formula unit, and the moments within atomic spheres, without their signs, to 0.03. Before it's relaxed, this state lies 9.1 meV per atom below the one without spin. DFT often gives a metal weak moments that the real one lacks, so this one's may not be real.", "The energy above the hull has no value, since the competing phases weren't searched for spins that no one atom holds, which could lower them too. The crystal's state without spin lies at least 76 meV per atom above the hull, by our list of measured and predicted phases in the same method, and perhaps much more."]}, "run_times": {"this_property": ["r²SCAN+rVV10 single point with band energies, 5 runs (6 atoms, 1,372 k-points, spin-polarised): from 47 s (bands at 48 k-points) to 2.2 min (bands at 320 k-points) on 4 vCPUs (Intel Xeon), summing to 7.6 min.", "BoltzTraP2, band interpolation and Boltzmann transport, 3 runs (6 atoms, 6 bands): from 4 s (48 irreducible k-points) to 5 s (132 irreducible k-points) on 4 vCPUs (AMD EPYC), summing to 13 s.", "Together these used 31 vCPU-minutes."]}}